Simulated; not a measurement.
{"material": "amorphous W₆₂Zn₃₈", "nominal_atomic_percent": {"W": 62.0, "Zn": 38.0}, "how_its_cells_were_made": "The learned potential PET-MAD-S 1.6 cooled 6 melts of about 100 atoms (starting temperature 2500 to 3000 K) at 20 to 180 K/ps, with its pressure corrected to DFT's, to 45% of their starting temperature, and then to 300 K in a few ps. VASP, in r²SCAN at one k-point, without spin, then relaxed each glass's atoms and volume at 0 K. So fast a quench leaves more disorder than a real glass has, and the composition may really crystallise or unmix.", "cell": "Number 1 of 6. One cell's values scatter about the glass's.", "atoms_in_the_cell": {"W": 62, "Zn": 38}, "structure": {"method": "A learned potential's quench, relaxed in r²SCAN by VASP.", "cubic_cell_side_angstrom": 11.568, "positions_angstrom": {"W": [[7.71, 10.79, 4.12], [3.59, 4.79, 3.76], [10.45, 4.99, 1.26], [10.4, 2.21, 6.05], [10.65, 4.39, 10.18], [4.8, 5.58, 10.97], [2.78, 10.52, 10.62], [4.67, 2.71, 9.9], [11.38, 10.21, 10.25], [10.55, 8.66, 8.4], [6.47, 10.05, 10.32], [11.3, 1.64, 10.34], [2.1, 7.46, 3.88], [5.46, 2.98, 2.69], [7.32, 5.77, 7.04], [7.58, 4.12, 9.39], [1.66, 6.07, 11.36], [7.58, 7.21, 4.8], [9.89, 4.48, 7.46], [9.11, 6.48, 9.04], [6.16, 9.23, 5.42], [7.53, 1.32, 1.54], [3.4, 6.76, 1.73], [8.06, 4.09, 2.41], [4.28, 2.4, 4.97], [6.31, 7.08, 9.47], [1.87, 0.84, 9.0], [0.49, 5.74, 5.14], [6.99, 1.22, 10.13], [0.33, 6.0, 8.53], [1.56, 8.24, 9.65], [8.03, 5.7, 11.36], [10.66, 2.27, 1.48], [1.69, 8.91, 0.79], [2.36, 4.09, 9.66], [9.23, 1.96, 8.74], [3.62, 3.95, 0.92], [1.26, 4.8, 2.62], [0.87, 10.05, 3.12], [0.23, 7.28, 2.16], [0.49, 1.21, 3.47], [2.82, 2.26, 2.71], [9.34, 0.04, 11.31], [6.94, 1.98, 4.57], [7.58, 8.47, 7.73], [5.56, 0.16, 2.93], [1.4, 0.85, 6.18], [4.86, 7.03, 4.36], [4.95, 1.03, 0.45], [10.86, 7.26, 11.11], [6.3, 3.52, 0.28], [9.84, 6.92, 6.37], [0.39, 2.85, 8.0], [8.35, 0.58, 6.49], [5.94, 5.73, 2.14], [3.17, 6.44, 8.87], [9.17, 9.56, 6.1], [3.28, 2.39, 7.52], [8.67, 10.71, 8.86], [10.82, 11.2, 5.03], [8.66, 8.63, 10.63], [8.88, 2.92, 11.43]], "Zn": [[1.42, 10.13, 7.86], [6.29, 8.68, 2.81], [5.87, 1.9, 7.49], [11.38, 8.41, 4.88], [2.95, 6.69, 6.14], [6.38, 4.69, 4.59], [1.07, 7.87, 6.92], [0.5, 0.0, 0.9], [3.12, 0.06, 4.24], [7.62, 10.16, 1.3], [9.3, 1.65, 3.71], [3.61, 11.17, 7.03], [3.98, 8.09, 10.96], [10.94, 0.02, 7.78], [8.8, 4.5, 5.04], [5.23, 4.74, 8.45], [7.77, 3.17, 6.8], [8.68, 7.25, 1.75], [1.01, 3.55, 0.33], [4.8, 9.88, 0.93], [3.82, 9.37, 3.34], [9.86, 6.21, 3.64], [6.35, 7.79, 0.46], [2.02, 9.74, 5.48], [4.6, 0.21, 9.28], [10.49, 9.39, 1.04], [1.53, 3.23, 5.02], [2.45, 1.64, 11.44], [4.33, 9.1, 8.74], [6.22, 10.75, 7.75], [5.1, 7.36, 7.08], [10.73, 3.71, 3.75], [4.59, 4.82, 6.22], [2.88, 11.29, 1.73], [2.07, 4.65, 7.0], [9.57, 8.95, 3.38], [9.86, 11.31, 2.4], [5.5, 0.14, 5.62]]}}, "density": {"method": "The volume that VASP's r²SCAN gave after the learned potential's quench.", "known_error": "Against 31 measured amorphous metals it was 3% high on average, and its root-mean-square error in a change was 9%.", "g_per_cm3": 14.9}, "resistivity": {"method": "Calculated by the Kubo–Greenwood formula, in r²SCAN without spin, by our plane-wave PAW DFT code, at 500 eV on a shifted 3×3×3 mesh. The formula's delta function is broadened to a half-width of 0.1 eV at 1/e of its height. The conductivity is averaged over the axes. The structure is VASP's relaxed one, with no thermal motion, so the temperature enters only by the Fermi function. Spin–orbit coupling, localisation beyond the cell, and a real sample's impurities, voids and surfaces are left out.", "known_error": "It narrowly missed our bar on 93 measured amorphous metals with under 40% of Mn, Fe and Co. It was about 10% low on average, and the root-mean-square error of the logarithm was 26% (32% among films), against 53% for one constant. By a split made afterwards, the 71 that are based on transition metals give 21% against 28%, with 83% of clearly different pairs in the right order, where our bar is 85%. All ten that measure over 300 µΩ cm came out at 0.4 to 0.7 of that. Only one of the 93 held nitrogen, and none was a boride or phosphide of an early transition metal.", "cautions": ["Some of these results are doubtful; see the notes after them."], "at_300_k_microohm_cm": 191.0, "at_other_broadenings_microohm_cm": {"0.05 eV": 200.0, "0.2 eV": 184.0, "0.4 eV": 170.0}, "notes_on_the_results": {"cautions": ["In this cell, Bragg reflections are stronger than in most of our glasses, and such partial order can lower the resistivity.", "In this cell, the program found no broadening at which the conductivity is level at 300 K.", "Among the checked alloys that were calculated at 100 to 200 µΩ cm, one constant did as well as this method (22%), so a small difference from another such alloy may not be real."]}}, "density_of_states": {"method": "Our sums over the same levels, in r²SCAN without spin, by our plane-wave PAW DFT code, each broadened by exp(−x²/s²) with s = 0.15 eV, and counting both spins.", "known_error": "It wasn't checked against measurements. A measured Sommerfeld coefficient is larger than the bare one, by the electrons' coupling to vibrations and spins.", "at_the_fermi_level_per_ev_and_atom": 0.5}, "run_times": ["r²SCAN ground state and Kubo–Greenwood sums in our DFT code (100 atoms): 266 s on 16 vCPUs (AMD EPYC)."]}